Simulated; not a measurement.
{"series": "Wet etching of Si(CH₃)(OH)₂–NHSiH₃, with 3 further water molecules", "what_changes": "the etchant", "about": "These values are gathered from the members' own records, and the series may have further members that aren't given here. A pair of members is compared in the methods that have both. The methods disagree on it if two put it in opposite orders, each by more than any stated margin, and it's otherwise too close to tell if one is within that margin. Signs are counted likewise. A percentage is null where the mean size is within the margin. Agreement between methods doesn't show that they're right.", "quantities": [{"quantity": "the free-energy barrier at 25 °C, in kJ/mol, as the largest rise from the separate reactants, their complex or an intermediate", "methods_and_checks": ["Each cluster is a free molecule, whose name gives the bond that breaks after a dash, or as atoms 1 and 2 of its SMILES, and one step's rate isn't a film's etch rate. The functionals' values are def2-TZVPD single points by PySCF 2.15.1, in SMD water unless another continuum is named, on B3LYP-D4's structures, which a learned potential proposed, and with B3LYP-D4's vibrations. Any CCSD(T) is Psi4 1.11's DLPNO, with MP2's correction to the basis limit and ωB97M-V's solvation. The separate reactants are the cluster alone, and the etchant with its waters, each at 1 mol/L but for water, which is pure. Every method's barrier is along the path whose top is the lowest found by ωB97M-V, though it may start from a minimum beside that path, and every method's highest free energy is on that same path, which needn't be the lowest by the other methods. These calculations missed their check against measurements. ωB97M-V's barriers are 13 kJ/mol (17%) off on average for molecules in water, and order 49 of 53 clearly different pairs rightly, but its differences are about as far off as the measured ones are large. Against films' etch rates it's 27 kJ/mol (30%) off for Si, Ge and their compounds, and 44 (54%) too low for metals' oxides. It orders only 24 of 35 clear pairs of films rightly, and wrongly makes nitride faster than silica in dilute HF, and Ge slower than Si in H₂O₂.", {"for": ["OH⁻", "H₃O⁺ (hydrolysis)", "water, helped by H₃PO₄", "water, helped by NH₃", "OH⁻ with N(CH₃)₄⁺"], "about": "Water's own path also runs in such a bath, so a barrier above water's doesn't mean that this etchant slows the step."}, {"for": ["two HF", "HF with H₃O⁺", "F⁻ with NH₄⁺", "HF₂⁻ with NH₄⁺", "HF with HCl", "HF with H₃PO₄", "H₃PO₄ with H₃O⁺", "OH⁻ with N(CH₃)₄⁺"], "about": "The etchant's parts start together, and the cost of bringing them together from a dilute bath is left out."}], "members": [{"member": "water", "note": "Associative.", "ωB97M-V": 99.3, "PBE0-D3(BJ)": 94.3, "r²SCAN-D4": 83.7, "LC-ωPBE-D3(BJ)": 97.1, "CCSD(T)": 109.1, "ωB97M-V in C-PCM": 101.0}, {"member": "OH⁻", "note": "Associative.", "ωB97M-V": 67.7, "PBE0-D3(BJ)": 67.3, "r²SCAN-D4": 57.0, "LC-ωPBE-D3(BJ)": 71.9, "CCSD(T)": 70.2, "ωB97M-V in C-PCM": 67.7}, {"member": "H₃O⁺ (hydrolysis)", "note": "Associative.", "ωB97M-V": 40.7, "PBE0-D3(BJ)": 43.9, "r²SCAN-D4": 42.0, "LC-ωPBE-D3(BJ)": 44.2, "ωB97M-V in C-PCM": 38.9}, {"member": "HF", "note": "Associative.", "ωB97M-V": 49.1, "PBE0-D3(BJ)": 52.7, "r²SCAN-D4": 44.9, "LC-ωPBE-D3(BJ)": 50.8, "CCSD(T)": 55.4, "ωB97M-V in C-PCM": 57.6}, {"member": "F⁻", "note": "Associative.", "ωB97M-V": 78.2, "PBE0-D3(BJ)": 74.8, "r²SCAN-D4": 64.4, "LC-ωPBE-D3(BJ)": 80.9, "CCSD(T)": 81.9, "ωB97M-V in C-PCM": 75.6}, {"member": "HF₂⁻", "note": "Associative.", "ωB97M-V": 72.8, "PBE0-D3(BJ)": 74.9, "r²SCAN-D4": 63.2, "LC-ωPBE-D3(BJ)": 76.1, "ωB97M-V in C-PCM": 80.1}, {"member": "two HF", "note": "Associative. Its zero leaves out the coming together of HF and HF from a dilute bath, whose free energy is +4 kJ/mol by ωB97M-V at 1 mol/L, from three waters round each.", "ωB97M-V": 38.9, "PBE0-D3(BJ)": 43.0, "r²SCAN-D4": 37.6, "LC-ωPBE-D3(BJ)": 40.8, "ωB97M-V in C-PCM": 41.4}, {"member": "H₂F₃⁻", "note": "Associative.", "ωB97M-V": 51.9, "PBE0-D3(BJ)": 61.3, "r²SCAN-D4": 49.9, "LC-ωPBE-D3(BJ)": 59.1, "ωB97M-V in C-PCM": 66.9}, {"member": "HF with H₃O⁺", "note": "Associative. Its zero leaves out the coming together of HF and H₃O⁺ from a dilute bath, whose free energy is +21 kJ/mol by ωB97M-V at 1 mol/L, from three waters round each.", "ωB97M-V": 21.0, "PBE0-D3(BJ)": 25.5, "r²SCAN-D4": 23.2, "LC-ωPBE-D3(BJ)": 23.8, "ωB97M-V in C-PCM": 15.7}, {"member": "F⁻ with NH₄⁺", "note": "Associative. Its zero leaves out the coming together of F⁻ and NH₄⁺ from a dilute bath, whose free energy is −6 kJ/mol by ωB97M-V at 1 mol/L, from three waters round each.", "ωB97M-V": 71.5, "PBE0-D3(BJ)": 69.8, "r²SCAN-D4": 64.8, "LC-ωPBE-D3(BJ)": 76.2, "ωB97M-V in C-PCM": 68.8}, {"member": "HF₂⁻ with NH₄⁺", "note": "Associative. Its zero leaves out the coming together of HF₂⁻ and NH₄⁺ from a dilute bath, whose free energy is +11 kJ/mol by ωB97M-V at 1 mol/L, from three waters round each.", "ωB97M-V": 61.2, "PBE0-D3(BJ)": 61.0, "r²SCAN-D4": 54.0, "LC-ωPBE-D3(BJ)": 60.8, "ωB97M-V in C-PCM": 70.2}, {"member": "HF with HCl", "note": "Associative. Its zero leaves out the coming together of Cl⁻, H₃O⁺ and HF from a dilute bath, whose free energy is +45 kJ/mol by ωB97M-V at 1 mol/L, from three waters round each.", "ωB97M-V": 23.2, "PBE0-D3(BJ)": 31.8, "r²SCAN-D4": 24.2, "LC-ωPBE-D3(BJ)": 27.8, "ωB97M-V in C-PCM": 25.4}, {"member": "HF with H₃PO₄", "note": "Associative. Its zero leaves out the coming together of HF and H₃PO₄ from a dilute bath, whose free energy is +3 kJ/mol by ωB97M-V at 1 mol/L, from three waters round each.", "ωB97M-V": 35.2, "PBE0-D3(BJ)": 33.6, "r²SCAN-D4": 27.2, "LC-ωPBE-D3(BJ)": 34.8, "ωB97M-V in C-PCM": 34.8}, {"member": "H₃PO₄", "note": "Associative.", "ωB97M-V": 43.7, "PBE0-D3(BJ)": 42.3, "r²SCAN-D4": 38.6, "LC-ωPBE-D3(BJ)": 44.5, "ωB97M-V in C-PCM": 42.2}, {"member": "H₂PO₄⁻", "note": "Associative.", "ωB97M-V": 64.3, "PBE0-D3(BJ)": 64.6, "r²SCAN-D4": 56.5, "LC-ωPBE-D3(BJ)": 65.3, "ωB97M-V in C-PCM": 70.8}, {"member": "H₃PO₄ with H₃O⁺", "note": "Associative. Its zero leaves out the coming together of H₃PO₄ and H₃O⁺ from a dilute bath, whose free energy is +10 kJ/mol by ωB97M-V at 1 mol/L, from three waters round each.", "ωB97M-V": 47.9, "PBE0-D3(BJ)": 42.1, "r²SCAN-D4": 42.2, "LC-ωPBE-D3(BJ)": 49.0, "ωB97M-V in C-PCM": 58.8}, {"member": "water, helped by H₃PO₄", "note": "Associative.", "ωB97M-V": 44.4, "PBE0-D3(BJ)": 44.5, "r²SCAN-D4": 40.4, "LC-ωPBE-D3(BJ)": 44.9, "ωB97M-V in C-PCM": 48.7}, {"member": "water, helped by NH₃", "note": "Associative.", "ωB97M-V": 80.7, "PBE0-D3(BJ)": 74.8, "r²SCAN-D4": 65.5, "LC-ωPBE-D3(BJ)": 77.5, "ωB97M-V in C-PCM": 85.2}, {"member": "OH⁻ with N(CH₃)₄⁺", "note": "Associative. Its zero leaves out the coming together of C₄H₁₂N⁺ and OH⁻ from a dilute bath, whose free energy is +6 kJ/mol by ωB97M-V at 1 mol/L, from three waters round each.", "ωB97M-V": 69.8, "PBE0-D3(BJ)": 73.1, "r²SCAN-D4": 63.9, "LC-ωPBE-D3(BJ)": 72.7, "ωB97M-V in C-PCM": 65.1}], "agreement": {"margin": 4.0, "all methods": {"on_each_member's_sign": {"agree": 19, "disagree": 0}, "on_each_pair's_order": {"agree": 129, "disagree": 3, "too_close_to_tell": 39}}, "PBE0-D3(BJ) against ωB97M-V": {"on_each_member's_sign": {"agree": 19, "disagree": 0}, "on_each_pair's_order": {"agree": 141, "disagree": 0, "too_close_to_tell": 30}, "mean_difference": 0.726, "mean_absolute_difference_as_percent_of_the_mean_size": 6.1, "mean_absolute_difference_in_changes_between_members_as_percent_of_their_mean_size": 21.0}, "r²SCAN-D4 against ωB97M-V": {"on_each_member's_sign": {"agree": 19, "disagree": 0}, "on_each_pair's_order": {"agree": 139, "disagree": 0, "too_close_to_tell": 32}, "mean_difference": -6.23, "mean_absolute_difference_as_percent_of_the_mean_size": 12.0, "mean_absolute_difference_in_changes_between_members_as_percent_of_their_mean_size": 25.6}, "LC-ωPBE-D3(BJ) against ωB97M-V": {"on_each_member's_sign": {"agree": 19, "disagree": 0}, "on_each_pair's_order": {"agree": 149, "disagree": 0, "too_close_to_tell": 22}, "mean_difference": 1.93, "mean_absolute_difference_as_percent_of_the_mean_size": 4.6, "mean_absolute_difference_in_changes_between_members_as_percent_of_their_mean_size": 12.1}, "ωB97M-V in C-PCM against ωB97M-V": {"on_each_member's_sign": {"agree": 19, "disagree": 0}, "on_each_pair's_order": {"agree": 141, "disagree": 3, "too_close_to_tell": 27}, "mean_difference": 2.81, "mean_absolute_difference_as_percent_of_the_mean_size": 8.6, "mean_absolute_difference_in_changes_between_members_as_percent_of_their_mean_size": 27.3}, "CCSD(T) against ωB97M-V": {"on_each_member's_sign": {"agree": 4, "disagree": 0}, "on_each_pair's_order": {"agree": 6, "disagree": 0}, "mean_difference": 5.57, "mean_absolute_difference_as_percent_of_the_mean_size": 7.6, "mean_absolute_difference_in_changes_between_members_as_percent_of_their_mean_size": 15.2}}}, {"quantity": "the path's highest free energy above the separate reactants at 25 °C, in kJ/mol", "methods_and_checks": ["Each cluster is a free molecule, whose name gives the bond that breaks after a dash, or as atoms 1 and 2 of its SMILES, and one step's rate isn't a film's etch rate. The functionals' values are def2-TZVPD single points by PySCF 2.15.1, in SMD water unless another continuum is named, on B3LYP-D4's structures, which a learned potential proposed, and with B3LYP-D4's vibrations. Any CCSD(T) is Psi4 1.11's DLPNO, with MP2's correction to the basis limit and ωB97M-V's solvation. The separate reactants are the cluster alone, and the etchant with its waters, each at 1 mol/L but for water, which is pure. Every method's barrier is along the path whose top is the lowest found by ωB97M-V, though it may start from a minimum beside that path, and every method's highest free energy is on that same path, which needn't be the lowest by the other methods. These calculations missed their check against measurements. ωB97M-V's barriers are 13 kJ/mol (17%) off on average for molecules in water, and order 49 of 53 clearly different pairs rightly, but its differences are about as far off as the measured ones are large. Against films' etch rates it's 27 kJ/mol (30%) off for Si, Ge and their compounds, and 44 (54%) too low for metals' oxides. It orders only 24 of 35 clear pairs of films rightly, and wrongly makes nitride faster than silica in dilute HF, and Ge slower than Si in H₂O₂.", {"for": ["OH⁻", "H₃O⁺ (hydrolysis)", "water, helped by H₃PO₄", "water, helped by NH₃", "OH⁻ with N(CH₃)₄⁺"], "about": "Water's own path also runs in such a bath, so a barrier above water's doesn't mean that this etchant slows the step."}, {"for": ["two HF", "HF with H₃O⁺", "F⁻ with NH₄⁺", "HF₂⁻ with NH₄⁺", "HF with HCl", "HF with H₃PO₄", "H₃PO₄ with H₃O⁺", "OH⁻ with N(CH₃)₄⁺"], "about": "The etchant's parts start together, and the cost of bringing them together from a dilute bath is left out."}], "members": [{"member": "water", "ωB97M-V": 99.3, "PBE0-D3(BJ)": 94.3, "r²SCAN-D4": 83.7, "LC-ωPBE-D3(BJ)": 97.1, "CCSD(T)": 109.1, "ωB97M-V in C-PCM": 101.0}, {"member": "OH⁻", "ωB97M-V": 67.7, "PBE0-D3(BJ)": 67.3, "r²SCAN-D4": 57.0, "LC-ωPBE-D3(BJ)": 71.9, "CCSD(T)": 70.2, "ωB97M-V in C-PCM": 67.7}, {"member": "H₃O⁺ (hydrolysis)", "ωB97M-V": 40.7, "PBE0-D3(BJ)": 43.9, "r²SCAN-D4": 42.0, "LC-ωPBE-D3(BJ)": 44.2, "ωB97M-V in C-PCM": 38.9}, {"member": "HF", "ωB97M-V": 49.1, "PBE0-D3(BJ)": 52.7, "r²SCAN-D4": 44.9, "LC-ωPBE-D3(BJ)": 50.8, "CCSD(T)": 55.4, "ωB97M-V in C-PCM": 57.6}, {"member": "F⁻", "ωB97M-V": 78.2, "PBE0-D3(BJ)": 74.8, "r²SCAN-D4": 64.4, "LC-ωPBE-D3(BJ)": 80.9, "CCSD(T)": 81.9, "ωB97M-V in C-PCM": 75.6}, {"member": "HF₂⁻", "ωB97M-V": 72.8, "PBE0-D3(BJ)": 74.9, "r²SCAN-D4": 63.2, "LC-ωPBE-D3(BJ)": 76.1, "ωB97M-V in C-PCM": 80.1}, {"member": "two HF", "ωB97M-V": 38.9, "PBE0-D3(BJ)": 43.0, "r²SCAN-D4": 37.6, "LC-ωPBE-D3(BJ)": 40.8, "ωB97M-V in C-PCM": 41.4}, {"member": "H₂F₃⁻", "ωB97M-V": 51.9, "PBE0-D3(BJ)": 61.3, "r²SCAN-D4": 49.9, "LC-ωPBE-D3(BJ)": 59.1, "ωB97M-V in C-PCM": 66.9}, {"member": "HF with H₃O⁺", "ωB97M-V": 21.0, "PBE0-D3(BJ)": 25.5, "r²SCAN-D4": 23.2, "LC-ωPBE-D3(BJ)": 23.8, "ωB97M-V in C-PCM": 15.7}, {"member": "F⁻ with NH₄⁺", "ωB97M-V": 71.5, "PBE0-D3(BJ)": 69.8, "r²SCAN-D4": 64.8, "LC-ωPBE-D3(BJ)": 76.2, "ωB97M-V in C-PCM": 68.8}, {"member": "HF₂⁻ with NH₄⁺", "ωB97M-V": 61.2, "PBE0-D3(BJ)": 61.0, "r²SCAN-D4": 54.0, "LC-ωPBE-D3(BJ)": 60.8, "ωB97M-V in C-PCM": 70.2}, {"member": "HF with HCl", "ωB97M-V": 21.4, "PBE0-D3(BJ)": 27.9, "r²SCAN-D4": 24.1, "LC-ωPBE-D3(BJ)": 27.8, "ωB97M-V in C-PCM": 19.0}, {"member": "HF with H₃PO₄", "ωB97M-V": 35.2, "PBE0-D3(BJ)": 33.6, "r²SCAN-D4": 27.2, "LC-ωPBE-D3(BJ)": 34.8, "ωB97M-V in C-PCM": 34.8}, {"member": "H₃PO₄", "ωB97M-V": 43.7, "PBE0-D3(BJ)": 42.3, "r²SCAN-D4": 38.6, "LC-ωPBE-D3(BJ)": 44.5, "ωB97M-V in C-PCM": 42.2}, {"member": "H₂PO₄⁻", "ωB97M-V": 64.3, "PBE0-D3(BJ)": 64.6, "r²SCAN-D4": 56.5, "LC-ωPBE-D3(BJ)": 65.3, "ωB97M-V in C-PCM": 70.8}, {"member": "H₃PO₄ with H₃O⁺", "ωB97M-V": 47.9, "PBE0-D3(BJ)": 42.1, "r²SCAN-D4": 42.2, "LC-ωPBE-D3(BJ)": 49.0, "ωB97M-V in C-PCM": 58.8}, {"member": "water, helped by H₃PO₄", "ωB97M-V": 44.4, "PBE0-D3(BJ)": 44.5, "r²SCAN-D4": 40.4, "LC-ωPBE-D3(BJ)": 44.9, "ωB97M-V in C-PCM": 48.7}, {"member": "water, helped by NH₃", "ωB97M-V": 80.7, "PBE0-D3(BJ)": 74.8, "r²SCAN-D4": 65.5, "LC-ωPBE-D3(BJ)": 77.5, "ωB97M-V in C-PCM": 85.2}, {"member": "OH⁻ with N(CH₃)₄⁺", "ωB97M-V": 61.6, "PBE0-D3(BJ)": 62.3, "r²SCAN-D4": 52.7, "LC-ωPBE-D3(BJ)": 65.8, "ωB97M-V in C-PCM": 54.8}], "agreement": {"margin": 4.0, "all methods": {"on_each_member's_sign": {"agree": 19, "disagree": 0}, "on_each_pair's_order": {"agree": 132, "disagree": 3, "too_close_to_tell": 36}}, "PBE0-D3(BJ) against ωB97M-V": {"on_each_member's_sign": {"agree": 19, "disagree": 0}, "on_each_pair's_order": {"agree": 144, "disagree": 0, "too_close_to_tell": 27}, "mean_difference": 0.479, "mean_absolute_difference_as_percent_of_the_mean_size": 5.7, "mean_absolute_difference_in_changes_between_members_as_percent_of_their_mean_size": 20.0}, "r²SCAN-D4 against ωB97M-V": {"on_each_member's_sign": {"agree": 19, "disagree": 0}, "on_each_pair's_order": {"agree": 141, "disagree": 0, "too_close_to_tell": 30}, "mean_difference": -6.29, "mean_absolute_difference_as_percent_of_the_mean_size": 12.6, "mean_absolute_difference_in_changes_between_members_as_percent_of_their_mean_size": 26.7}, "LC-ωPBE-D3(BJ) against ωB97M-V": {"on_each_member's_sign": {"agree": 19, "disagree": 0}, "on_each_pair's_order": {"agree": 150, "disagree": 0, "too_close_to_tell": 21}, "mean_difference": 2.09, "mean_absolute_difference_as_percent_of_the_mean_size": 5.0, "mean_absolute_difference_in_changes_between_members_as_percent_of_their_mean_size": 13.1}, "ωB97M-V in C-PCM against ωB97M-V": {"on_each_member's_sign": {"agree": 19, "disagree": 0}, "on_each_pair's_order": {"agree": 142, "disagree": 2, "too_close_to_tell": 27}, "mean_difference": 2.46, "mean_absolute_difference_as_percent_of_the_mean_size": 8.9, "mean_absolute_difference_in_changes_between_members_as_percent_of_their_mean_size": 28.8}, "CCSD(T) against ωB97M-V": {"on_each_member's_sign": {"agree": 4, "disagree": 0}, "on_each_pair's_order": {"agree": 6, "disagree": 0}, "mean_difference": 5.57, "mean_absolute_difference_as_percent_of_the_mean_size": 7.6, "mean_absolute_difference_in_changes_between_members_as_percent_of_their_mean_size": 15.2}}}, {"quantity": "the free energy of the whole reaction with the neutral reagent, between separate molecules with no explicit water at 25 °C, in kJ/mol", "methods_and_checks": ["Each cluster is a free molecule, whose name gives the bond that breaks after a dash, or as atoms 1 and 2 of its SMILES, and one step's rate isn't a film's etch rate. The functionals' values are def2-TZVPD single points by PySCF 2.15.1, in SMD water unless another continuum is named, on B3LYP-D4's structures, which a learned potential proposed, and with B3LYP-D4's vibrations. Any CCSD(T) is Psi4 1.11's DLPNO, with MP2's correction to the basis limit and ωB97M-V's solvation. The separate reactants are the cluster alone, and the etchant with its waters, each at 1 mol/L but for water, which is pure.", "Against eight measured equilibria, ωB97M-V's net reactions are 28 kJ/mol (109%) too favourable for the four in which HF replaces a borate's OH, and 6 (47%) off on average for the rest.", {"for": ["HF"], "about": "Against the NBS tables (Wagman et al., J. Phys. Chem. Ref. Data 11, Suppl. 2, 1982), ωB97M-V in SMD hydrates a lone HF 14 kJ/mol (43%) too weakly, and a water 4 kJ/mol (16%) too strongly, which by itself makes the side with HF too high."}], "members": [{"member": "water", "ωB97M-V": -37.6, "PBE0-D3(BJ)": -35.1, "r²SCAN-D4": -40.4, "LC-ωPBE-D3(BJ)": -33.7, "CCSD(T)": -36.2, "ωB97M-V in C-PCM": -41.1}, {"member": "HF", "ωB97M-V": -77.1, "PBE0-D3(BJ)": -72.8, "r²SCAN-D4": -81.3, "LC-ωPBE-D3(BJ)": -72.3, "CCSD(T)": -75.5, "ωB97M-V in C-PCM": -78.0}, {"member": "H₃PO₄", "ωB97M-V": -37.4, "PBE0-D3(BJ)": -35.6, "r²SCAN-D4": -38.9, "LC-ωPBE-D3(BJ)": -35.6, "CCSD(T)": -37.2, "ωB97M-V in C-PCM": -42.9}], "agreement": {"margin": 4.0, "all methods": {"on_each_member's_sign": {"agree": 3, "disagree": 0}, "on_each_pair's_order": {"agree": 2, "disagree": 0, "too_close_to_tell": 1}}, "PBE0-D3(BJ) against ωB97M-V": {"on_each_member's_sign": {"agree": 3, "disagree": 0}, "on_each_pair's_order": {"agree": 2, "disagree": 0, "too_close_to_tell": 1}, "mean_difference": 2.87, "mean_absolute_difference_as_percent_of_the_mean_size": 5.7, "mean_absolute_difference_in_changes_between_members_as_percent_of_their_mean_size": 6.3}, "r²SCAN-D4 against ωB97M-V": {"on_each_member's_sign": {"agree": 3, "disagree": 0}, "on_each_pair's_order": {"agree": 2, "disagree": 0, "too_close_to_tell": 1}, "mean_difference": -2.83, "mean_absolute_difference_as_percent_of_the_mean_size": 5.6, "mean_absolute_difference_in_changes_between_members_as_percent_of_their_mean_size": 6.8}, "LC-ωPBE-D3(BJ) against ωB97M-V": {"on_each_member's_sign": {"agree": 3, "disagree": 0}, "on_each_pair's_order": {"agree": 2, "disagree": 0, "too_close_to_tell": 1}, "mean_difference": 3.5, "mean_absolute_difference_as_percent_of_the_mean_size": 6.9, "mean_absolute_difference_in_changes_between_members_as_percent_of_their_mean_size": 7.6}, "CCSD(T) against ωB97M-V": {"on_each_member's_sign": {"agree": 3, "disagree": 0}, "on_each_pair's_order": {"agree": 2, "disagree": 0, "too_close_to_tell": 1}, "mean_difference": 1.07, "mean_absolute_difference_as_percent_of_the_mean_size": 2.1, "mean_absolute_difference_in_changes_between_members_as_percent_of_their_mean_size": 3.5}, "ωB97M-V in C-PCM against ωB97M-V": {"on_each_member's_sign": {"agree": 3, "disagree": 0}, "on_each_pair's_order": {"agree": 2, "disagree": 0, "too_close_to_tell": 1}, "mean_difference": -3.3, "mean_absolute_difference_as_percent_of_the_mean_size": 6.5, "mean_absolute_difference_in_changes_between_members_as_percent_of_their_mean_size": 11.6}}}]}